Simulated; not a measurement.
{"formula": "La7Ru2Ge2", "space_group": "Imm2", "property": "electric field gradients and quadrupole couplings", "method": {"name": "r²SCAN", "program": "dft", "known_error": "In our tests on 74 crystals, 83 quadrupole couplings of various elements lay typically 10% from the measured ones, and within 25% four times in five, though small ones can be far off."}, "notes": ["The gradients are for atoms at rest. Vzz is the tensor's principal value of largest size. A coupling is the size of eQVzz/h, for the isotope's tabulated quadrupole moment Q (Stone, IAEA, INDC(NDS)-0833, 2021). A site's number counts its element's sites in the structure's order."], "caution": "Some of these results are doubtful; see the notes after them.", "values": {"sites": {"La1": {"Vzz_1e21_V_per_m2": 8.52, "asymmetry": 0.24, "Vzz_axis": "along a", "isotope": "139La", "quadrupole_coupling_size_MHz": 42.4, "highest_NQR_line_MHz": 9.04}, "La2": {"Vzz_1e21_V_per_m2": 13.3, "asymmetry": 0.64, "Vzz_axis": "at 13° to its shortest bond (to Ru)", "isotope": "139La", "quadrupole_coupling_size_MHz": 66.2, "highest_NQR_line_MHz": 13.6}, "La3": {"Vzz_1e21_V_per_m2": 16.2, "asymmetry": 0.47, "Vzz_axis": "along b (towards a neighbouring Ru)", "isotope": "139La", "quadrupole_coupling_size_MHz": 80.9, "highest_NQR_line_MHz": 16.9}, "La4": {"Vzz_1e21_V_per_m2": 8.08, "asymmetry": 0.19, "Vzz_axis": "at 65° to its shortest bond (to Ru)", "isotope": "139La", "quadrupole_coupling_size_MHz": 40.3, "highest_NQR_line_MHz": 8.59}, "Ru1": {"Vzz_1e21_V_per_m2": -4.52, "asymmetry": 0.56, "isotope": "101Ru", "quadrupole_coupling_size_MHz": 50.2, "highest_NQR_line_MHz": 14.3}, "Ru2": {"Vzz_1e21_V_per_m2": 13.8, "asymmetry": 0.25, "isotope": "101Ru", "quadrupole_coupling_size_MHz": 153, "highest_NQR_line_MHz": 45.4}, "Ge": {"Vzz_1e21_V_per_m2": 3.78, "asymmetry": 0.7, "isotope": "73Ge", "quadrupole_coupling_size_MHz": 17.9, "highest_NQR_line_MHz": 2.86}}}, "structure": {"cell": {"a": 4.447, "b": 14.524, "c": 9.721}, "sites": [["La", "2a", 0, 0, 0], ["La", "4d", 0, 0.105, 0.4072], ["La", "4d", 0, 0.3201, 0.6499], ["La", "4d", 0, 0.3759, 0.2268], ["Ru", "2a", 0, 0, 0.6689], ["Ru", "2b", 0, 0.5, 0.6945], ["Ge", "4d", 0, 0.2325, 0.947]], "relaxed_in": "r²SCAN", "starting_structure": "a calculated one from the Alexandria database"}, "ground_state": {"method": "r²SCAN", "program": "dft", "energy_above_hull_meV_per_atom": 97, "magnetic_order": "none"}, "notes_on_the_results": {"notes": ["At Ru1, Ru2 and Ge, a coarser mesh of k-points may change the gradient by up to a quarter, or by 0.04 × 10²¹ V/m² where it is small."]}, "run_times": {"this_property": ["r²SCAN single point with electric field gradients (11 atoms, 675 k-points): 51 s on 16 vCPUs (Intel Xeon).", "r²SCAN single point with electric field gradients (11 atoms, 288 k-points): 44 s on 4 vCPUs (AMD EPYC).", "Together these used 17 vCPU-minutes."]}}